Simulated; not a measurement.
{"formula": "UOBr3", "space_group": "P4_2/mnm", "property": "lattice thermal conductivity", "of": {"temperature_K": 600}, "method": {"name": "the phonons' Boltzmann equation with three-phonon, four-phonon and isotope scattering but none by spins, and wave-like tunnelling between branches, on forces from r²SCAN+rVV10", "program": "The DFT code, phono3py 4.13 and FourPhonon 1.3, with our own scripts for the force constants", "known_error": "In our tests near 300 K, some in PBEsol, crystals that were too anharmonic for this method or had imaginary modes came out at 0.3 to 4 times the measured value."}, "notes": ["The crystal is taken as perfectly ordered, and any mixing of its elements on one kind of site, as in a solid solution, would usually lower the conductivity, and greatly if their masses differ widely.", "An element's sites are numbered in the order in which the structure lists them.", "Wavevectors q are in the reciprocal axes of the conventional cell.", "The vibrations are calculated without spin–orbit coupling, which can shift them with such heavy atoms.", "The remaining notes are on the crystal's structure and ground state.", "A partly filled 5f shell has several states in r²SCAN, and a calculation can end in one that is up to 0.1 eV per atom above the lowest, with another gap and another ranking of the magnetic orders.", "The ground state's moments on uranium are the spins alone, without the orbital moments that spin–orbit coupling brings. The real moments on uranium, and their order, may be quite different, or they may vanish.", "r²SCAN puts the filled 5f levels of uranium too high and the empty ones too low, so the real gap may be much wider than r²SCAN's, as it was by 1.5 to 2 eV in our tests of three dioxides.", "With spin–orbit coupling a gap in r²SCAN+rVV10 is usually too narrow, so it needn't be nearer the real one than the gap without.", "r²SCAN+rVV10 can choose the wrong magnetic order, or give one to a crystal that really has none."], "caution": "Some of these results are doubtful; see the notes after them.", "structure": {"cell": {"a": 12.056, "c": 4.09}, "sites": [["U", "4f", 0.1275, 0.1275, 0], ["O", "4g", 0.3787, 0.6213, 0], ["Br", "4g", 0.1098, 0.8902, 0], ["Br", "8i", 0.1159, 0.3463, 0]], "relaxed_in": "r²SCAN+rVV10", "starting_structure": "a guess, made by putting other elements into another crystal's structure, and relaxing or resizing it with learned potentials"}, "values": {"conductivity_W_per_m_K": null}, "ground_state": {"method": "r²SCAN+rVV10", "program": "dft", "energy_above_hull_meV_per_atom": 6, "magnetic_order": "antiferromagnetic"}, "notes_on_the_results": {"notes": ["The conductivity isn't settled, since at 600 K the calculated widths of its phonons are on average 10.9% of their frequencies, and we trust this perturbation theory only up to 8%. Without four-phonon scattering, whose calculated rates are unsure once they are so high, the mean width would be 3.9%. The fitted force constants give no imaginary phonon.", "The solution itself came to 0.89 W/(m K), as a mean over directions. That and the figures below may be far off, and count as no values. In our tests, crystals that were too anharmonic mostly came out at 0.4 to 0.9 times their measured conductivities, but CuI at 4 times. The force constants were fitted to the forces in 32 randomly displaced supercells, with Born charges found by perturbation theory with PBEsol+U, on the crystal as relaxed in that, with a U of 4 eV on uranium.", "By direction, the solution came to 0.25 W/(m K) in the plane of a and b, and 2.18 along c. The lowest isn't settled, since much of it is tunnelling between modes, which this method overestimates across weakly bound layers or chains.", "The forces are those of the antiferromagnetic state that was calculated, at 0 K. Its spins then have less symmetry than the crystal, so the fit averages the force constants over their domains, and misses the harmonic forces by 2.1%. Heat that the spins carry is left out, and so is their scattering of phonons. That scattering would lower the lattice's part, above all where the spins are disordered. In our test at 300 K, MnF₂, MnO and MnTe, and NiO and Fe₂O₃ with a U, came out at 0.7 to 1.4 times their measured conductivities, but Cr₂O₃ at 3.4 times.", "The heat capacity is 1.37 MJ/(m³ K). In displacements as large as classical thermal motion's, the cubic forces are 27% of the harmonic ones. The strongest bonds set that figure, which says little of a loosely held atom. Over all the modes, most of which carry little heat, the phonons' widths are on average 10.9% of their frequencies, and would be 3.9% without four-phonon scattering. Four-phonon collisions make 27% of the scattering of those that carry the heat.", "Half of the heat is carried by phonons below 120 cm⁻¹, and nine tenths below 562, in a spectrum that reaches 686 and whose widest gap runs from 250 to 420. Half is carried by free paths of over 3.8 nm, in modes that hold 2.6% of the heat capacity. Half is carried by phonons that are faster than 4.3 km/s, and half by those that live longer than 0.73 ps. These medians follow whichever modes still carry the heat, so more scattering can raise them.", "By frequency, in steps of 100 cm⁻¹ from zero, the shares of the heat are 37, 27, 5, 0, 10 and 18%, with 3% above 600. By branch, counted from the lowest at each wavevector, the first 6 carry 4, 3, 2, 1, 1 and 0%, and the other 54 together 90%.", "These are the 8 modes with the largest shares of the heat on this mesh of 325 wavevectors, each with its number of equivalent wavevectors, its frequency, speed and lifetime, and their joint share: branch 60 at q = (2/5, 1/5, 1/13), ×16, 491 cm⁻¹, 18 km/s, 0.20 ps, 3.1%; branch 7 at q = (1/5, 0, 1/13), ×8, 35 cm⁻¹, 3.8 km/s, 4.6 ps, 2.5%; branch 60 at q = (1/5, 0, 1/13), ×8, 588 cm⁻¹, 29 km/s, 0.13 ps, 2.4%; branch 60 at q = (1/5, 1/5, 1/13), ×8, 544 cm⁻¹, 26 km/s, 0.15 ps, 2.4%; branch 29 at q = (2/5, 1/5, 2/13), ×16, 118 cm⁻¹, 6.6 km/s, 0.81 ps, 1.9%; branch 7 at q = (2/5, 1/5, 1/13), ×16, 38 cm⁻¹, 3.5 km/s, 2.6 ps, 1.8%; branch 7 at q = (1/5, 1/5, 1/13), ×8, 36 cm⁻¹, 3.7 km/s, 3.7 ps, 1.7%; branch 30 at q = (2/5, 1/5, 2/13), ×16, 118 cm⁻¹, 6.6 km/s, 0.73 ps, 1.7%. The modes nearest Γ also stand for the longer waves that the mesh misses, so their shares, and those of the lowest frequencies, depend on the mesh. The four-phonon rates are sampled at random, so the lifetime and share of a mode that is scattered mostly that way can be far off.", "It would be 77% higher without four-phonon scattering, the same with one isotope of each element, and 12% lower by relaxation times, which treat every collision as resisting the flow. The rise without four-phonon scattering is more than those collisions' share suggests, partly since it rests on modes with little other scattering, which are sampled coarsely. Tunnelling between modes gives 13% of it, or 0.12 W/(m K), which is left out of the shares of the heat above. Our own correction for the longest sound waves, which phono3py's mesh samples poorly, gives 3% of the conductivity. In grains of 100 nm, whose walls scatter every phonon, it is 0.85 W/(m K), or 96% as much. That includes 0.12 W/(m K) of tunnelling, which was calculated again with the walls' scattering added to the modes' widths. Of the heat in those grains, tunnelling aside, half is carried below 120 cm⁻¹ and nine tenths below 563, and the lowest three branches carry 8%. Tunnelling isn't calculated again for the mean values without four-phonon scattering and with one isotope of each element, but is held at 0.12 W/(m K).", "By the fitted force constants, the lowest optical mode at Γ is 11 cm⁻¹, moving the atoms mostly perpendicular to c, with 51% of its kinetic energy on Br (40% on Br2 and 11% on Br1) and 46% on U; and the lowest mode of the waves that double the cell, at X, is 14 cm⁻¹, moving the atoms mostly perpendicular to c, with 49% of its kinetic energy on Br (33% on Br2 and 15% on Br1) and 48% on U. Under 40 cm⁻¹ the fit can be off by tens of cm⁻¹, and can hide a weak instability. A mode can be low because its atoms are heavy, so these shares needn't show which atom is held most loosely.", "At 600 K its phonons are strongly damped. Heat then also shifts their frequencies, which is left out, and can change the value by a third or more.", "A separate calculation of its harmonic spectrum, by frozen waves, found no imaginary mode at its own wavevectors.", "The remaining notes are on the crystal's structure and ground state.", "The crystal's relaxation moved far from the starting structure.", "The crystal lies 6 meV per atom above another structure of this formula, one built by analogy with a form of PaOBr₃, in space group C2/m.", "The ground state's band edges weren't searched for again with spin–orbit coupling, so its gap with that may be too wide."]}, "run_times": {"this_property": ["Drawing of randomly displaced supercells: 2 s on 4 vCPUs (AMD EPYC).", "r²SCAN+rVV10 single point, 34 runs (spin-polarised): from 44 s (120 atoms, 2 k-points) to 8.0 min (200 atoms, 2 k-points) on 16 vCPUs, summing to 87 min.", "r²SCAN+rVV10 single point, 2 runs (200 atoms, 2×2×2 k-mesh, spin-polarised): 11 to 15 min each on 32 vCPUs (Intel Xeon).", "PBEsol+U single point, 2 runs (40 atoms, 8 k-points, spin-polarised): 2.2 to 3.6 min each on 4 vCPUs (Intel Xeon).", "PBEsol+U search for the lowest filling of the orbitals (40 atoms, 2 k-points, spin-polarised, light settings): 4.8 min on 4 vCPUs (Intel Xeon).", "PBEsol+U relaxation, 2 runs (40 atoms, spin-polarised): 2.4 min (8 k-points, 10 steps) and 2.5 min (45 k-points, 2 steps) on 16 vCPUs (AMD EPYC).", "PBEsol+U single point with band energies, 2 runs (40 atoms, 45 k-points, spin-polarised): 2.6 min (bands at 12 k-points) and 4.2 min (bands at 30 k-points) on 16 vCPUs (AMD EPYC).", "PBEsol+U DFPT permittivity and Born charges with their ground state (40 atoms, 16 k-points, 16-point k-mesh for the field's response in a reduced basis, spin-polarised): 14 min on 32 vCPUs (Intel Xeon).", "phono3py and FourPhonon, phonon Boltzmann transport with three-phonon scattering and randomly sampled four-phonon processes, after a fit of force constants to given forces (20 atoms, 325 three-phonon q-points): 5.7 min on 16 vCPUs (AMD EPYC).", "Together these used 50 vCPU-hours."]}}